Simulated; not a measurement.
{"formula": "RbSrAsS4", "space_group": "P2_1/m", "property": "Bader charges", "method": {"name": "r²SCAN+rVV10, with Bader's analysis of the density", "program": "our DFT code", "known_error": "In our tests on over 100 crystals, our DFT code's and VASP's mean charges of an element differed by 0.01 e in the median, and by about 0.3 e at most, in perchlorates, where our DFT code's match a calculation with all the electrons."}, "notes": ["A Bader charge is not an oxidation state: in a salt it's usually smaller, and in an alloy it also counts how the atoms share the space.", "Our own script averages the atoms' charges, and gives any maximum of the density on a bond between two like atoms of a non-metal or metalloid to those atoms.", "The remaining notes are on the crystal's structure and ground state.", "The gap in r²SCAN+rVV10 is typically 20 to 30% too narrow, by our tests."], "structure": {"cell": {"a": 6.756, "b": 6.772, "c": 8.945, "beta": 107.81}, "sites": [["Rb", "2e", 0.2202, 0.25, 0.4311], ["Sr", "2e", 0.2661, 0.25, 0.9497], ["As", "2e", 0.7027, 0.25, 0.8099], ["S", "2e", 0.8827, 0.25, 0.0574], ["S", "2e", 0.8982, 0.25, 0.6589], ["S", "4f", 0.5025, 0.0035, 0.2331]], "relaxed_in": "r²SCAN+rVV10", "starting_structure": "a calculated one from the Alexandria database"}, "values": {"mean_charges_e": {"Rb": 0.84, "Sr": 1.56, "As": 1.19, "S": -0.9}, "mean_basin_volumes_Å3": {"Rb": 28.2, "Sr": 19.0, "As": 13.8, "S": 33.3}}, "ground_state": {"method": "r²SCAN+rVV10", "program": "our DFT code", "energy_above_hull_meV_per_atom": 0, "magnetic_order": "none"}, "run_times": {"this_property": ["Our DFT code, r²SCAN+rVV10 single point with Bader charges (14 atoms, 96 k-points): 19 s on 16 vCPUs (Intel Xeon)."]}}